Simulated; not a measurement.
{"formula": "C9H14BrCl3", "space_group": "P-1", "property": "spin–orbit splittings at the band edges", "method": {"name": "r²SCAN with spin–orbit coupling", "program": "dft", "known_error": "In our tests on 11 semiconductors with no atom heavier than tellurium, r²SCAN's split-off energies were typically 5% under the measured ones (in Carrier and Wei, arXiv:cond-mat/0403409), while its gaps are usually too narrow, and its spin splittings have had only one test against measurement (Sakano et al., arXiv:1205.3005)."}, "notes": ["The bands, and so the gap, were made self-consistent with spin–orbit coupling, with no atom moved.", "The crystal has an inversion, which with time reversal keeps every level twofold, so no band's spins are split.", "Coordinates of k are in the reciprocal axes of the conventional cell.", "The remaining notes are on the crystal's structure and ground state.", "In a crystal of molecules, the gap in r²SCAN+rVV10 was typically 35 to 45% narrower than by G₀W₀ in our tests."], "structure": {"cell": {"a": 7.433, "b": 8.739, "c": 9.116, "alpha": 89.5, "beta": 77.97, "gamma": 71.65}, "sites": [["C", "2i", 0.0498, 0.3605, 0.1671], ["C", "2i", 0.0804, 0.4852, 0.2677], ["C", "2i", 0.1308, 0.1816, 0.1948], ["C", "2i", 0.2934, 0.482, 0.2461], ["C", "2i", 0.3068, 0.6532, 0.2327], ["C", "2i", 0.353, 0.111, 0.1693], ["C", "2i", 0.3564, 0.2434, 0.4225], ["C", "2i", 0.3962, 0.3973, 0.3689], ["C", "2i", 0.4266, 0.0968, 0.3136], ["H", "2i", -0.0089, 0.6044, 0.2435], ["H", "2i", 0.0235, 0.4705, 0.3858], ["H", "2i", 0.0626, 0.1577, 0.3074], ["H", "2i", 0.1069, 0.6108, 0.8223], ["H", "2i", 0.0839, 0.1149, 0.1174], ["H", "2i", 0.1084, 0.3784, 0.0498], ["H", "2i", 0.2005, 0.2661, 0.4644], ["H", "2i", 0.3509, 0.482, 0.4676], ["H", "2i", 0.3744, 0.4224, 0.1362], ["H", "2i", 0.3956, -0.0035, 0.3739], ["H", "2i", 0.4004, -0.0101, 0.1154], ["H", "2i", 0.4216, 0.1818, 0.091], ["H", "2i", 0.4197, 0.2102, 0.5206], ["H", "2i", 0.4472, 0.6289, 0.6695], ["Br", "2i", 0.2823, 0.9811, 0.7415], ["Cl", "2i", 0.1704, 0.7806, 0.3981], ["Cl", "2i", 0.2188, 0.7436, 0.0737], ["Cl", "2i", 0.4461, 0.348, 0.7945]], "relaxed_in": "r²SCAN+rVV10", "starting_structure": "a measured one from the Crystallography Open Database"}, "values": {"r²SCAN_gap_without_the_coupling_eV": 4.42, "r²SCAN_gap_with_the_coupling_eV": 4.34, "valence_top_at": "near k = (0.17, 0.08, −0.08)", "conduction_bottom_at": "Γ", "valence_spin_splitting_meV": 0, "valence_spin_splitting_coefficient_α_eV_Å": 0, "conduction_spin_splitting_meV": 0, "conduction_spin_splitting_coefficient_α_eV_Å": 0}, "ground_state": {"method": "r²SCAN+rVV10", "program": "dft", "energy_above_hull_meV_per_atom": 95, "magnetic_order": "none"}, "notes_on_the_results": {"notes": ["Without the coupling, neither edge is a threefold level that lies clear of the other bands, so no split-off energy is given."]}, "run_times": {"this_property": ["r²SCAN single point, 2 runs (54 atoms): 7 s (18 k-points) and 13 s (75 k-points) on 16 vCPUs (AMD EPYC).", "r²SCAN single point with band energies, 2 runs (54 atoms, 18 k-points): 11 s (bands at 30 k-points) and 23 s (bands at 107 k-points) on 16 vCPUs (AMD EPYC).", "r²SCAN+SOC single point with band energies (54 atoms, 18 k-points, with a search for the band edges over many further k-points): 19 s on 16 vCPUs (AMD EPYC).", "Together these used 19 vCPU-minutes."]}}